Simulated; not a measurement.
{"material": "amorphous SiO₂/largely crystalline HfO₂ with an oxide layer of 75% Pb and 25% V", "family": "dipole layers between amorphous silica and largely crystalline hafnia", "design": {"dopant": "Pb", "codopant": "V", "share": 25}, "added_cations_1e14_per_cm2": {"Pb": 5.44, "V": 1.81}, "method": "Learned potentials made this structure. NEP89 quenched the two films, and PET-MAD relaxed them, and then, with every mass set to 25 u, melted the middle of the stack at 5000 K, held it at 3200 K for 4.5 ps, cooled it to 1400 K in 9 ps and then to 100 K, and relaxed it. r²SCAN at 500 eV (PAW, Γ point, dipole correction) then relaxed it for up to 12 steps, towards 0.12 eV/Å. Atoms tagged 0 stayed where the potentials put them, and those tagged 2 moved as one body. The undoped stacks' and crystalline oxides' values were calculated beforehand in the DFT code, with the same PAW files. A threshold shift is the vacuum step of a blank, which is the same stack with a layer of HfO₂, less this stack's.", "check_against_measurements": "This method missed its check: for six elements, differences between mean shifts were 0.32 V off, where 0.25 was allowed and predicting no change gives 0.44. That supports a large change's direction, and not its size. The other quantities are unchecked. No measured shift was compared for Pb. No measured shift was compared for V.", "limits": "There is no silicon channel, gate metal or fixed charge, and the layer was put at the interface by hand. The potentials have no explicit long-range electrostatics. PET-MAD's energies favour large dipoles more than r²SCAN's do, so it probably exaggerates differences between layers. The slab's free faces can set its gap. The melt's height is fixed by an assumed volume for each oxide, which the added thickness mostly repeats.", "note": "This is one small glass. Its step scatters from glass to glass by 0.6 to 1.2 V, depending on the layer, so only the mean of many is a prediction. A state's shares are as the DFT code divides it among the atoms, and another division would give other shares.", "zero_of_the_shifts": "The blank only adds HfO₂ to HfO₂, which should shift nothing, yet its vacuum step lies 0.26 ± 0.05 V from that of the stack with no layer, for an unknown cause. So the zero of these shifts is unsure by about that much, and those from the blank were mostly more negative than the measured ones.", "threshold_shift_of_all_cells_V": {"mean": -0.784, "standard_error": 0.07, "cells": 127, "mean_from_the_stack_with_no_layer": -0.523}, "r2SCAN": {"vacuum_step_hafnia_less_silica_eV": -1.19, "slab_gap_eV": 2.961, "highest_filled_state_shares": {"Si": 0.0, "O": 0.95, "Hf": 0.05, "Pb": 0.0, "V": 0.0}, "lowest_empty_state_shares": {"Si": 0.01, "O": 0.27, "Hf": 0.01, "Pb": 0.11, "V": 0.61}, "threshold_shift_V": 0.229, "largest_force_left_eV_per_angstrom": 1.128, "dopants": {"Pb": {"effective_coordination_number": 3.24, "oxygen_bond_angstrom": 2.329, "share_of_its_oxygens_on_Si": 0.18, "share_of_its_oxygens_on_Hf": 0.59}, "V": {"effective_coordination_number": 3.86, "oxygen_bond_angstrom": 1.726, "share_of_its_oxygens_on_Si": 0.12, "share_of_its_oxygens_on_Hf": 0.38}}, "Si_O_Si_bridges": 46, "oxygens_on_one_Si": 4, "O_O_bonds": 0}, "structure_from_the_learned_potentials": {"cell_angstrom": [10.5, 10.5, 30.0], "elements": "Si O Si O O Si Si O Si O O O O Si O Si O O O O Si O Si O O Si Si Si O O O O Si O O Si O O O Si O O O Si O Si O O O O O O O Si Si O O O O O O O Si Si Si O Si O O Si O O Hf Hf Hf Hf Hf O O O Hf Hf O Hf Hf O O O O O O Hf O O O O O O Hf Hf O Hf O O O O O O Hf O O O Hf O Hf O Hf Hf O O O O O Hf O Hf O O O O O Hf Hf O Hf Hf O O O O O O O O O O O Pb O O Pb O Pb O V O O Pb O O Pb Pb V", "tags": "1111001010010000000001011110000101010010101000101011001100011111111100112221222221112211211212121111121211121212221211212212121212211221211121221111111111111111111", "positions_angstrom": [[7.857, 5.149, 8.959], [4.27, 2.398, 12.373], [1.052, 0.446, 12.096], [0.882, 9.447, 12.751], [0.617, 8.298, 5.872], [5.634, 7.336, 8.552], [4.085, 3.992, 12.556], [6.863, 6.361, 9.002], [1.478, 8.173, 11.913], [8.092, 10.269, 7.948], [0.619, 5.64, 6.008], [4.956, 7.992, 9.868], [3.835, 1.949, 5.382], [0.667, 4.243, 6.838], [4.625, 6.351, 7.726], [8.202, 0.136, 6.354], [4.425, 3.103, 7.623], [7.179, 9.641, 5.542], [0.771, 4.534, 8.436], [8.822, 2.155, 8.582], [4.677, 1.736, 8.462], [2.769, 4.679, 11.909], [8.435, 2.931, 7.215], [2.824, 9.622, 9.542], [3.917, 4.113, 14.171], [1.291, 5.316, 12.035], [3.963, 1.22, 11.324], [1.352, 7.004, 6.468], [7.817, 1.752, 6.231], [5.42, 7.312, 5.38], [9.778, 3.491, 6.516], [0.781, 8.335, 10.414], [3.579, 0.453, 6.024], [6.789, 2.567, 11.955], [2.006, 3.444, 6.405], [3.958, 9.04, 10.57], [9.753, 10.49, 5.873], [1.272, 7.04, 8.101], [3.099, 8.281, 11.734], [5.799, 8.831, 5.946], [4.818, 10.322, 11.157], [2.869, 7.014, 5.919], [2.622, 0.651, 11.977], [7.788, 0.97, 8.997], [6.238, 1.427, 8.786], [0.658, 9.84, 6.37], [5.36, 4.715, 11.875], [2.009, 0.063, 5.815], [9.278, 5.954, 8.816], [0.725, 9.852, 7.979], [7.981, 0.575, 10.531], [8.067, 0.568, 13.149], [3.978, 0.544, 7.603], [3.627, 3.347, 6.227], [10.098, 2.88, 13.129], [0.59, 0.374, 10.51], [5.976, 8.555, 7.539], [4.214, 4.76, 5.628], [7.401, 4.099, 7.738], [7.697, 4.95, 12.967], [0.405, 4.281, 12.899], [3.887, 1.906, 9.868], [6.913, 4.195, 11.792], [0.39, 5.958, 9.039], [8.018, 1.496, 11.862], [0.584, 1.558, 13.185], [1.193, 9.68, 9.523], [7.66, 4.415, 10.375], [4.566, 9.791, 5.464], [4.319, 6.324, 6.124], [9.286, 2.534, 11.778], [0.747, 5.716, 10.583], [6.844, 4.361, 23.088], [9.431, 2.608, 24.187], [4.181, 9.61, 24.179], [2.704, 4.342, 19.164], [9.434, 9.607, 24.184], [8.284, 0.861, 24.612], [5.435, 6.109, 22.604], [2.713, 6.11, 22.799], [1.597, 4.361, 23.09], [5.166, 6.15, 20.491], [1.265, 6.042, 18.867], [10.457, 2.639, 20.487], [9.43, 6.106, 24.186], [5.475, 4.363, 24.563], [1.34, 7.75, 20.925], [3.82, 6.202, 18.886], [0.225, 7.863, 24.553], [6.59, 7.831, 20.929], [6.504, 6.107, 18.934], [1.598, 7.861, 23.083], [4.046, 0.836, 20.677], [8.283, 4.361, 24.614], [9.284, 4.328, 20.828], [0.224, 4.356, 24.56], [9.04, 9.529, 18.859], [1.325, 0.943, 20.877], [2.573, 7.924, 19.26], [2.552, 0.836, 19.148], [6.58, 0.863, 20.917], [6.846, 7.856, 23.084], [4.085, 4.373, 20.653], [2.71, 2.613, 22.803], [6.549, 9.627, 18.971], [9.081, 2.736, 18.84], [6.582, 4.396, 20.957], [0.186, 2.603, 22.604], [5.16, 2.563, 20.454], [7.965, 6.107, 22.793], [9.293, 0.884, 20.594], [5.432, 2.619, 22.603], [6.848, 0.861, 23.085], [2.71, 9.611, 22.791], [10.394, 9.608, 20.486], [5.474, 0.862, 24.551], [7.826, 0.88, 19.177], [5.182, 9.648, 20.464], [8.284, 7.853, 24.612], [9.026, 6.009, 18.973], [7.96, 2.612, 22.798], [3.034, 7.864, 24.61], [7.379, 9.514, 15.422], [4.181, 2.612, 24.189], [9.346, 7.828, 20.741], [1.595, 0.86, 23.085], [1.859, 0.807, 17.166], [3.034, 0.859, 24.61], [4.066, 7.907, 20.714], [0.183, 9.612, 22.599], [5.475, 7.861, 24.556], [7.897, 7.796, 19.31], [7.833, 4.355, 19.395], [3.034, 4.364, 24.62], [4.183, 6.111, 24.189], [10.463, 6.063, 20.489], [5.433, 9.606, 22.596], [2.875, 4.537, 16.932], [1.366, 4.376, 20.884], [5.77, 4.223, 16.228], [0.19, 6.106, 22.606], [1.235, 2.74, 18.901], [0.224, 0.856, 24.558], [7.957, 9.608, 22.802], [4.392, 6.392, 15.529], [1.29, 9.573, 19.116], [10.07, 9.208, 16.051], [5.266, 7.698, 17.194], [1.227, 6.799, 12.754], [9.252, 3.021, 14.508], [0.073, 2.187, 16.927], [3.792, 9.606, 18.836], [1.154, 6.176, 16.624], [2.386, 7.881, 17.122], [8.524, 9.411, 16.669], [6.592, 2.624, 19.007], [7.883, 7.855, 17.239], [7.031, 1.164, 14.929], [8.352, 0.729, 17.094], [3.752, 2.577, 18.912], [1.86, 9.632, 15.748], [8.057, 4.914, 15.032], [4.258, 4.751, 15.78]]}, "structure_after_r2SCAN": {"cell_angstrom": [10.5, 10.5, 30.0], "elements": "Si O Si O O Si Si O Si O O O O Si O Si O O O O Si O Si O O Si Si Si O O O O Si O O Si O O O Si O O O Si O Si O O O O O O O Si Si O O O O O O O Si Si Si O Si O O Si O O Hf Hf Hf Hf Hf O O O Hf Hf O Hf Hf O O O O O O Hf O O O O O O Hf Hf O Hf O O O O O O Hf O O O Hf O Hf O Hf Hf O O O O O Hf O Hf O O O O O Hf Hf O Hf Hf O O O O O O O O O O O Pb O O Pb O Pb O V O O Pb O O Pb Pb V", "tags": "1111001010010000000001011110000101010010101000101011001100011111111100112221222221112211211212121111121211121212221211212212121212211221211121221111111111111111111", "positions_angstrom": [[7.894, 5.184, 8.904], [4.258, 2.477, 12.423], [1.18, 0.426, 12.071], [0.969, 9.455, 12.742], [0.617, 8.298, 5.872], [5.634, 7.336, 8.552], [4.201, 4.097, 12.439], [6.863, 6.361, 9.002], [1.552, 8.188, 11.907], [8.092, 10.269, 7.948], [0.619, 5.64, 6.008], [5.0, 8.003, 9.876], [3.835, 1.949, 5.382], [0.667, 4.243, 6.838], [4.625, 6.351, 7.726], [8.202, 0.136, 6.354], [4.425, 3.103, 7.623], [7.179, 9.641, 5.542], [0.771, 4.534, 8.436], [8.822, 2.155, 8.582], [4.677, 1.736, 8.462], [2.784, 4.684, 11.905], [8.435, 2.931, 7.215], [2.888, 9.617, 9.517], [4.341, 4.523, 14.028], [1.313, 5.334, 11.993], [4.057, 1.27, 11.351], [1.352, 7.004, 6.468], [7.817, 1.752, 6.231], [5.42, 7.312, 5.38], [9.778, 3.491, 6.516], [0.855, 8.344, 10.409], [3.579, 0.453, 6.024], [6.753, 2.541, 11.713], [2.006, 3.444, 6.405], [4.022, 9.077, 10.568], [9.753, 10.49, 5.873], [1.272, 7.04, 8.101], [3.176, 8.301, 11.735], [5.799, 8.831, 5.946], [4.903, 10.361, 11.13], [2.869, 7.014, 5.919], [2.755, 0.61, 11.996], [7.788, 0.97, 8.997], [6.238, 1.427, 8.786], [0.658, 9.84, 6.37], [5.402, 4.712, 11.545], [2.009, 0.063, 5.815], [9.294, 6.012, 8.719], [0.725, 9.852, 7.979], [8.008, 0.503, 10.51], [7.892, 0.598, 13.144], [3.978, 0.544, 7.603], [3.627, 3.347, 6.227], [10.183, 2.837, 13.032], [0.708, 0.391, 10.493], [5.976, 8.555, 7.539], [4.214, 4.76, 5.628], [7.401, 4.099, 7.738], [7.67, 4.848, 12.867], [0.381, 4.3, 12.824], [3.926, 1.938, 9.888], [6.951, 4.16, 11.63], [0.388, 5.967, 9.015], [7.957, 1.461, 11.822], [0.729, 1.598, 13.082], [1.256, 9.68, 9.506], [7.823, 4.427, 10.303], [4.566, 9.791, 5.464], [4.319, 6.324, 6.124], [9.265, 2.461, 11.778], [0.733, 5.729, 10.56], [8.813, 4.643, 22.94], [11.4, 2.89, 24.038], [6.15, 9.892, 24.031], [4.598, 4.619, 19.031], [11.403, 9.89, 24.036], [10.254, 1.143, 24.464], [7.404, 6.391, 22.455], [4.682, 6.392, 22.651], [3.566, 4.643, 22.942], [7.136, 6.416, 20.335], [3.199, 6.415, 18.77], [12.398, 2.907, 20.358], [11.4, 6.389, 24.038], [7.444, 4.646, 24.414], [3.29, 8.071, 20.795], [5.773, 6.452, 18.665], [2.194, 8.145, 24.404], [8.542, 8.097, 20.768], [8.441, 6.355, 18.746], [3.567, 8.143, 22.934], [6.015, 1.128, 20.516], [10.252, 4.643, 24.466], [11.238, 4.618, 20.672], [2.193, 4.638, 24.412], [11.009, 9.799, 18.833], [3.298, 1.226, 20.734], [4.508, 8.224, 19.116], [4.515, 1.114, 19.012], [8.54, 1.157, 20.764], [8.816, 8.138, 22.936], [6.036, 4.672, 20.488], [4.68, 2.895, 22.654], [8.508, 9.91, 18.839], [11.042, 3.005, 18.69], [8.546, 4.677, 20.802], [2.155, 2.885, 22.456], [7.124, 2.857, 20.292], [9.934, 6.389, 22.644], [11.261, 1.175, 20.482], [7.401, 2.901, 22.455], [8.817, 1.143, 22.936], [4.679, 9.893, 22.643], [12.362, 9.872, 20.362], [7.443, 1.144, 24.403], [9.821, 1.133, 19.036], [7.143, 9.926, 20.306], [10.254, 8.136, 24.464], [10.994, 6.3, 18.775], [9.929, 2.894, 22.65], [5.003, 8.146, 24.461], [9.814, 9.805, 14.981], [6.15, 2.894, 24.041], [11.278, 8.08, 20.609], [3.564, 1.142, 22.937], [3.802, 1.13, 17.011], [5.003, 1.141, 24.462], [6.022, 8.158, 20.522], [2.152, 9.894, 22.45], [7.444, 8.143, 24.407], [9.832, 8.109, 19.137], [9.804, 4.632, 19.242], [5.003, 4.646, 24.471], [6.152, 6.393, 24.04], [12.391, 6.366, 20.363], [7.402, 9.888, 22.448], [4.382, 4.684, 16.846], [3.323, 4.652, 20.73], [6.73, 3.655, 15.508], [2.159, 6.388, 22.457], [3.162, 2.997, 18.76], [2.194, 1.138, 24.41], [9.926, 9.89, 22.654], [6.145, 6.194, 15.382], [3.24, 9.859, 18.96], [12.289, 9.237, 16.119], [6.968, 7.672, 16.981], [1.296, 6.802, 12.723], [9.419, 2.92, 14.461], [2.091, 2.561, 16.78], [5.743, 9.898, 18.688], [2.595, 6.801, 16.62], [4.336, 8.156, 16.97], [10.609, 9.67, 16.432], [8.546, 2.92, 18.833], [9.806, 8.238, 17.073], [8.19, 1.184, 15.255], [10.352, 0.897, 17.003], [5.685, 2.881, 18.766], [3.894, 9.935, 15.612], [8.533, 5.046, 14.761], [5.413, 4.694, 15.453]]}, "run_times": ["melt and quench of 2 cells with the learned potential PET-MAD, 64 runs (163 atoms): 3,244 to 5,828 s each on 4 vCPUs (AMD EPYC, Intel Xeon).", "r²SCAN relaxation, 127 runs (163 atoms): 108 to 819 s each on 16 vCPUs (AMD EPYC, Intel Xeon).", "HSE06 single point, 4 runs (163 atoms): 756 to 891 s each on 16 vCPUs (AMD EPYC)."]}